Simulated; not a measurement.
{"formula": "SrFeIO6", "space_group": "P312", "property": "relaxed structure and formation energy", "method": {"name": "r²SCAN", "program": "dft", "known_error": "On oxides and halides in our tests, it missed measured formation enthalpies by 0.07 eV per atom and volumes by 1% on average. Its competing phases and elements may have used any of our builds. Put on one zero, their energies agreed within 0.13 meV per atom in nine of ten, but about one magnetic run in fifty ended in another state."}, "notes": ["A learned potential took the relaxation's first steps, and DFT finished it. No distortion of lower symmetry was looked for, except any that an order of spins or orbitals brings, so the crystal may be unstable against one.", "The values with spin–orbit coupling rest on a further run, with no atom moved and the spins started along c. All the others leave it out.", "The hull is built from a list of measured and predicted phases of these elements, in the same method. Most of those were relaxed by a learned potential and then loosely by DFT, which in a few left the potential's cell as it was.", "In our tests the cohesive energies of 22 transition metals missed by 0.4 eV per atom on average, and a compound carries its elements' errors in proportion.", "A non-collinear magnetic order, of which none was calculated, may be lower.", "Its gap is called direct or indirect in the zone of the magnetic cell, which is twice as large as the crystal's primitive cell and folds its bands.", "r²SCAN can choose the wrong magnetic order, or give one to a crystal that really has none."], "caution": "Some of these results are doubtful; see the notes after them.", "values": {"formation_energy_eV_per_atom": -1.484, "energy_above_hull_meV_per_atom": 0, "cohesive_energy_eV_per_atom": 4.23, "band_gap_eV": 1.57, "gap_is_direct": false, "least_direct_gap_eV": 1.61, "density_g_per_cm3": 4.85, "volume_Å3_per_atom": 13.93, "magnetic_order": "antiferromagnetic", "kind_of_order_is_decided_in_this_method": true, "net_moment_μB_per_formula_unit": 0.0, "formation_energy_with_spin_orbit_eV_per_atom": -1.474, "band_gap_with_spin_orbit_eV": 1.57, "dimensions_of_bonding": 3, "is_polar": false, "nearest_neighbours_Å": {"I–O": 1.88, "Fe–O": 2.02, "Sr–O": 2.54}, "neighbours": {"Sr": "6 O at 2.54 Å [SrO₆ octahedron, angles 84 to 98°]", "Fe": "6 O at 2.02 Å [FeO₆ octahedron, angles 76 to 96°]", "I": "6 O at 1.88 Å [IO₆ octahedron, angles 83 to 96°]", "O": "1 I at 1.88 Å, 1 Fe at 2.02 Å (I–O–Fe 100°) and 1 Sr at 2.54 Å"}, "lowest_mixture_of_other_formulas": [{"formula": "SrFe2O6", "space_group": "P-31m", "share_of_atoms": 0.5, "formation_energy_eV_per_atom": -1.781, "structure_is_by_analogy": true}, {"formula": "Sr(IO3)2", "space_group": "P-1", "share_of_atoms": 0.5, "formation_energy_eV_per_atom": -1.135}], "energy_above_that_mixture_meV_per_atom": -26}, "structure": {"cell": {"a": 5.202, "c": 5.35}, "sites": [["Sr", "1a", 0, 0, 0], ["Fe", "1d", "1/3", "2/3", 0.5], ["I", "1f", "2/3", "1/3", 0.5], ["O", "6l", 0.3876, 0.0199, 0.7007]], "relaxed_in": "r²SCAN", "before_relaxation": {"source": "a calculated one, made by putting other elements into a structure from the Materials Project or the Crystallography Open Database and relaxing it with the learned potential PET-OMat", "space_group": "P312", "cell": {"a": 5.253, "c": 5.41}, "sites": [["Sr", "1a", 0, 0, 0], ["Fe", "1d", "1/3", "2/3", 0.5], ["I", "1f", "2/3", "1/3", 0.5], ["O", "6l", 0.3872, 0.0185, 0.7013]]}}, "notes_on_the_results": {"notes": ["Through its 6 O, Sr shares corners with 6 Fe and 6 I. Through its 6 O, Fe shares edges with 3 I, and corners with 6 Sr. Through its 6 O, I shares edges with 3 Fe, and corners with 6 Sr.", "The formation energy is relative to fcc Sr (ferromagnetic in r²SCAN, unlike the real metal; the moments lower that metal by about 8 meV per Sr atom), ferromagnetic bcc Fe, solid I₂ and O₂ molecules.", "Another structure of this formula, one built by analogy with a form of SrScIO₆, in space group P-31c, is level with the crystal, and has nearly the same volume.", "Without a U, the gap in r²SCAN of a compound with moments on an open d shell can be several times too narrow."]}, "run_times": {"relaxation_and_ground_state": ["r²SCAN single point, 9 runs: from 6 s (9 atoms, 4×4×4 k-mesh, light settings) to 33 s (9 atoms, 384 k-points, spin-polarised) on 4 vCPUs (Intel Xeon), summing to 2.6 min.", "r²SCAN single point, 2 runs (spin-polarised): 10 s (36 atoms, 16 k-points, light settings) and 17 s (18 atoms, 192 k-points) on 16 vCPUs (AMD EPYC).", "r²SCAN relaxation, 2 runs (9 atoms, 81 k-points): 10 s (7 steps) and 16 s (spin-polarised, 5 steps) on 4 vCPUs (AMD EPYC).", "r²SCAN relaxation (9 atoms, 448 k-points, 2 steps): 6 s on 16 vCPUs (AMD EPYC).", "r²SCAN single point with band energies, 2 runs (18 atoms, 192 k-points, spin-polarised): 49 s (bands at 79 k-points) and 58 s (bands at 27 k-points) on 16 vCPUs.", "r²SCAN single point with band energies (18 atoms, 30 k-points, bands at 13 k-points, spin-polarised): 27 s on 4 vCPUs (Intel Xeon).", "r²SCAN+SOC single point with band energies (18 atoms, 30 k-points, bands at 13 k-points): 24 s on 16 vCPUs (Intel Xeon).", "Together these used 58 vCPU-minutes."]}}